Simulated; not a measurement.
{"formula": "CsSn4O8", "space_group": "I4/m", "property": "plasma frequency and Fermi velocity", "method": {"name": "r²SCAN", "program": "The DFT code and BoltzTraP2 26.3.1", "known_error": "In our tests on 28 metals, its plasma frequencies missed the measured ones by 13% in the median and were mostly too high, most of all in the magnets Fe and FeSn, at 1.7 and 2.6 times the measured."}, "notes": ["BoltzTraP2 interpolated the bands from 156 irreducible k-points. The sums over the Fermi surface are at 300 K, without spin–orbit coupling. The plasma frequency is Drude's, unscreened. All electrons are taken to have one mean free path λ, which isn't calculated. Correlations that make electrons heavier are left out."], "structure": {"cell": {"a": 10.789, "c": 3.287}, "sites": [["Cs", "2a", 0, 0, 0], ["Sn", "8h", 0.1515, 0.3372, 0], ["O", "8h", 0.0407, 0.666, 0], ["O", "8h", 0.2914, 0.6567, 0]], "relaxed_in": "r²SCAN", "starting_structure": "a calculated one, made by putting other elements into a structure from the Materials Project or the Crystallography Open Database and relaxing it with the learned potential PET-OMat"}, "values": {"plasma_frequency_eV": 2.47, "rms_fermi_velocity_1e5_m_per_s": 6.05, "resistivity_times_mean_free_path_1e-16_ohm_m2": 51.6, "lowest_plasma_frequency_eV": 1.89, "highest_plasma_frequency_eV": 3.33, "resistivity_times_mean_free_path_along_best_axis_1e-16_ohm_m2": 30.7, "resistivity_times_mean_free_path_along_worst_axis_1e-16_ohm_m2": 78.2}, "ground_state": {"method": "r²SCAN", "program": "dft", "energy_above_hull_meV_per_atom": 40, "magnetic_order": "none"}, "notes_on_the_results": {"notes": ["The plasma frequency is 1.89 eV in the ab plane and 3.33 along c, with a root mean square of 2.47. On their own k-mesh, these sums have 0.094 states per eV and atom at the Fermi level.", "The resistivity times λ is 78.2 × 10⁻¹⁶ Ω m² in the ab plane and 30.7 along c, with a harmonic mean of 51.6.", "The remaining notes are on the crystal's structure and ground state.", "The ground state's Fermi level lies about 2.3 eV above a gap of about 2.1 eV, with 1 electron between them for every 13 atoms."]}, "run_times": {"this_property": ["r²SCAN single point with band energies, 3 runs (13 atoms, 324 k-points): from 9 s (bands at 56 k-points) to 15 s (bands at 156 k-points) on 16 vCPUs, summing to 33 s.", "BoltzTraP2, band interpolation and Boltzmann transport, 2 runs (13 atoms, 3 bands): 3 s (56 irreducible k-points) and 3 s (156 irreducible k-points) on 4 vCPUs (Intel Xeon).", "Together these used 9.2 vCPU-minutes."]}}